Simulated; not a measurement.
{"formula": "La2Zn3Ge", "space_group": "Fmmm", "property": "Bader charges", "method": {"name": "r²SCAN, with Bader's analysis of the density", "program": "our DFT code", "known_error": "In our tests on over 100 crystals, our DFT code's and VASP's mean charges of an element differed by 0.01 e in the median, and by about 0.3 e at most, in perchlorates, where our DFT code's match a calculation with all the electrons."}, "notes": ["Sites are numbered by element in the order of the structure's list, and are given only where an element's atoms differ by 0.05 e or more.", "A Bader charge is not an oxidation state: in a salt it's usually smaller, and in an alloy it also counts how the atoms share the space.", "Our own script averages the atoms' charges, and gives any maximum of the density on a bond between two like atoms of a non-metal or metalloid to those atoms.", "Electrons between the atoms, as in an electride, count as an atom's unless the density has a maximum there."], "caution": "The crystal's structure or ground state is in some doubt; see the notes after the results.", "values": {"mean_charges_e": {"La": 1.42, "Zn": -0.53, "Ge": -1.26}, "charges_of_unlike_sites_e": {"Zn1": -0.45, "Zn2": -0.57}, "mean_basin_volumes_Å3": {"La": 23.8, "Zn": 21.1, "Ge": 27.4}}, "structure": {"cell": {"a": 8.083, "b": 8.909, "c": 15.365}, "sites": [["La", "8f", 0.25, 0.25, 0.25], ["La", "8g", 0.2465, 0, 0], ["Zn", "8i", 0, 0, 0.1664], ["Zn", "16m", 0, 0.249, 0.4173], ["Ge", "8i", 0, 0, 0.3335]], "relaxed_in": "r²SCAN", "starting_structure": "a calculated one from the Alexandria database"}, "ground_state": {"method": "r²SCAN", "program": "our DFT code", "energy_above_hull_meV_per_atom": 25, "magnetic_order": "ferromagnetic"}, "notes_on_the_results": {"notes": ["The remaining notes are on the crystal's structure and ground state.", "DFT often gives a metal weak moments that the real one lacks, so this one's may not be real."]}, "run_times": {"this_property": ["Our DFT code, r²SCAN single point with Bader charges (12 atoms, 360 k-points, spin-polarised): 69 s on 16 vCPUs (AMD EPYC)."]}}